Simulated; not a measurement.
{"material": "amorphous SiO₂/largely crystalline HfO₂ with an oxide layer of 75% In and 25% La", "family": "dipole layers between amorphous silica and largely crystalline hafnia", "design": {"dopant": "La", "codopant": "In", "share": 75}, "added_cations_1e14_per_cm2": {"In": 5.44, "La": 1.81}, "method": "Learned potentials made this structure. NEP89 quenched the two films, and PET-MAD relaxed them, and then, with every mass set to 25 u, melted the middle of the stack at 5000 K, held it at 3200 K for 4.5 ps, cooled it to 1400 K in 9 ps and then to 100 K, and relaxed it. r²SCAN in our DFT code at 500 eV (PAW, Γ point, dipole correction) then relaxed it for up to 12 steps, towards 0.12 eV/Å. Atoms tagged 0 stayed where the potentials put them, and those tagged 2 moved as one body. The undoped stacks' and crystalline oxides' values were calculated beforehand in our DFT code, with the same PAW files. A threshold shift is the vacuum step of a blank, which is the same stack with a layer of HfO₂, less this stack's.", "check_against_measurements": {"summary": "This method missed its check against measured shifts twice. At first, against the stack with no layer, only three of La, Al, Y, Mg and Sc had the right sign, where four were asked. The blank was brought in after that, and Ti, Ta, Sr and three lanthanides were tried, the last with Y standing in for them in the melt. Differences between layers were then 0.32 V off (root mean square), where 0.25 was allowed and predicting no change gives 0.44. Against the blank, ten of the 11 shifts were too negative, and two of the three measured as positive weren't reproduced. The most negative shift was about twice the largest reported for it, and for the four new elements with negative measured shifts, differences were no better than predicting none. So the check supports a large change's direction, and not its size. Most measured doses are unknown, and two values are inferred from abstracts. The other elements, and the gap, thickness and energy, are unchecked.", "properties": {"threshold shift": {"bar": "missed, with differences between layers 0.32 V off, where 0.25 was allowed and predicting no change gives 0.44, and two of three measured positive shifts not reproduced", "least_change_taken_as_resolved": "0.75 V"}}}, "limits": "There is no silicon channel, gate metal or fixed charge, and the layer was put at the interface by hand. The potentials have no explicit long-range electrostatics. PET-MAD's energies favour large dipoles more than r²SCAN's do, so it probably exaggerates differences between layers. The slab's free faces can set its gap. The melt's height is fixed by an assumed volume for each oxide, which the added thickness mostly repeats.", "zero_of_the_shifts": "The blank only adds HfO₂ to HfO₂, which should shift nothing, yet its vacuum step lies 0.26 ± 0.05 V from that of the stack with no layer, for an unknown cause. So the zero of these shifts is unsure by about that much, and those from the blank were mostly more negative than the measured ones. This layer's mean shift is negative from the blank and positive from the stack with no layer, so the calculation doesn't show which way it moves a threshold.", "cells": 127, "threshold_shift_V": {"mean": -0.252, "standard_error": 0.069}, "added_thickness_angstrom": {"mean": 2.495, "standard_error": 0.024}, "slab_gap_r2SCAN_plus_HSE06_opening_eV": {"mean": 4.089, "standard_error": 0.037}, "energy_per_cation_from_crystalline_oxide_eV": {"mean": 0.104, "standard_error": 0.031}, "single_cells_shifts_V": [-0.67, -1.27, 0.42, -0.28, -1.01, 0.28, -0.16, 0.11, -1.71, -1.3, -1.91, -0.05, -0.21, -1.14, -0.11, -0.52, -0.29, -0.41, 0.85, -0.63, -0.63, 0.62, 0.45, 0.52, 0.05, 0.58, -0.79, 0.34, -1.26, -0.4, -1.9, -0.36, 0.14, 0.01, 0.17, -0.15, -0.6, -0.02, -0.09, -0.71, -0.21, -0.5, -0.66, -1.23, 0.1, 0.24, 0.82, -0.21, 1.03, -1.29, -0.72, 0.32, 0.98, 0.65, 0.86, -0.34, -0.82, -0.11, -0.89, 0.31, -1.23, -0.28, 0.06, -0.03, 0.04, -0.62, 0.33, -0.24, 0.05, -0.45, 0.25, 0.8, 0.51, -1.24, -0.56, -0.92, -1.77, -1.76, -0.41, -0.22, 0.99, -0.62, 0.11, 0.33, -0.54, -0.91, 2.23, -0.42, -0.68, 0.67, 0.05, 0.28, -0.36, 0.05, -0.5, -1.29, -1.16, -0.04, -1.36, -1.34, 0.51, 0.18, -0.13, 0.15, -0.3, -0.82, 0.44, 0.16, -2.18, 0.61, -0.24, -0.27, -0.72, -0.09, -0.88, -0.8, 0.5, 0.11, 0.24, -0.33, 0.71, 1.85, -0.26, -3.16, 0.08, 0.32, 0.22], "report": "Means over 127 cells, each ± its standard error. Learned potentials melted, quenched and relaxed them, and r²SCAN relaxed their middles further.\nLeft out: 1 because an atom of the melt reached an outer face.\nThreshold shift from the blank: −0.25 ± 0.07 V. Single cells scatter by 0.78 V, with quartiles of −0.68, −0.21 and +0.24 V.\nThat is a dipole of −0.09 ± 0.03 D for each added cation, counted positive where the hafnia's side is positive.\nFrom the stack with no layer, the shift would be +0.02 ± 0.07 V. The check against measurements didn't settle which zero is better. Of its oxygens, 41% also bind Si and 58% Hf. Its depths have a standard deviation of 2.0 Å.\nLa: effective coordination number 5.2, with La–O bonds of 2.43 Å. Of its oxygens, 42% also bind Si and 56% Hf. Its depths have a standard deviation of 1.9 Å.\nAgainst the stack with no layer, Si–O–Si bridges change by −2.2 ± 0.2 a cell, and oxygens on just one Si by +4.6 ± 0.4. Against the blank, whose HfO₂ itself opens about two bridges, they change by −0.2 ± 0.2 and +0.5 ± 0.4.\nThickness added to the stack with no layer: +2.49 ± 0.02 Å. The melt was held 2.62 Å taller, by an assumed 36.2 Å³ for each added cation with its oxygen, so this thickness mostly repeats an input.\nGap of the whole slab: 4.09 ± 0.04 eV, against 5.09 in the blank. It is r²SCAN's mean of 3.03 eV, plus the 1.06 eV that HSE06 adds in 4 of the cells.\nIn r²SCAN the highest filled state lies 95% on O, with 34% in the two unmelted outer layers. In r²SCAN the lowest empty state lies 55% on O, 35% on In, 5% on Hf, with 3% in the two unmelted outer layers. A state's shares are as our DFT code divides it among the atoms, and another division would give other shares.\nEnergy to take in a cation from In₂O₃ (space group 206, relaxed in r²SCAN in VASP) and La₂O₃ (space group 164, relaxed in r²SCAN in VASP): +0.10 ± 0.03 eV. It includes what the fast quench leaves in the glass.\nr²SCAN's root mean square force on the melted atoms was 0.17 eV/Å before it relaxed them. The largest force left in a cell has a median of 0.10 eV/Å, and is at most 2.22.", "run_times": ["melt and quench of 2 cells with the learned potential PET-MAD, 64 runs (164 atoms): 2,007 to 5,425 s each on 4 vCPUs (AMD EPYC, Intel Xeon).", "r²SCAN relaxation in our DFT code, 127 runs (164 atoms): 134 to 1,088 s each on 16 vCPUs (AMD EPYC, Intel Xeon).", "HSE06 single point in our DFT code, 4 runs (164 atoms): 428 to 749 s each on 16 vCPUs (AMD EPYC)."]}